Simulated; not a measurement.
{"formula": "Y2O3", "space_group": "C2/m", "property": "point defect", "of": {"defect": "O vacancy", "site": ["O", "4i", 0.0291, 0, 0.6569]}, "method": {"name": "DD-RSH-CAM supercell at one k-point, with the atoms held where r²SCAN left them after a search in PBEsol, and corrected for its size", "program": "VASP 6.6.1, with our DFT code for the band gap and the permittivities, and pydefect 0.10.1 for the correction", "known_error": "Seven anion vacancies' levels were 0.2 eV from measured ones on average."}, "notes": ["In our tests on nine oxides of Zn, Cd or main-group metals, DD-RSH-CAM's gap was always wider than the measured one, by 0.7 eV on average. So this gap may be too wide, and levels may lie nearer one edge or both than is given.", "The remaining notes are on the crystal's structure and ground state.", "A real form can lie above another if it is made at high pressure or temperature. DFT can also misrank two forms, as r²SCAN puts rutile above anatase, and hcp Co above bcc.", "The gap in r²SCAN is typically 20 to 30% too narrow, by our tests."], "caution": "Some of these results are doubtful; see the notes after them.", "structure": {"cell": {"a": 13.947, "b": 3.489, "c": 8.613, "beta": 100.2}, "sites": [["Y", "4i", 0.1353, 0, 0.4875], ["Y", "4i", 0.1906, 0, 0.137], ["Y", "4i", 0.4671, 0, 0.1866], ["O", "2a", 0, 0, 0], ["O", "4i", 0.0291, 0, 0.6569], ["O", "4i", 0.2934, 0, 0.3767], ["O", "4i", 0.3254, 0, 0.0302], ["O", "4i", 0.3724, 0, 0.7177]], "relaxed_in": "r²SCAN", "starting_structure": "a calculated one from the Materials Project"}, "values": {"host_band_gap_eV": 6.93, "stable_charges": [2, 1, 0, -1, -2], "further_charges_may_be_stable": true, "transition_levels": [{"charges": "+2/+1", "above_valence_band_eV": 4.65, "below_conduction_band_eV": 2.28}, {"charges": "+1/0", "above_valence_band_eV": 5.13, "below_conduction_band_eV": 1.79}, {"charges": "0/-1", "above_valence_band_eV": 6.1, "below_conduction_band_eV": 0.82}, {"charges": "-1/-2", "above_valence_band_eV": 6.4, "below_conduction_band_eV": 0.52}]}, "ground_state": {"method": "r²SCAN", "program": "our DFT code", "energy_above_hull_meV_per_atom": 34, "magnetic_order": "none"}, "notes_on_the_results": {"notes": ["Charges from +2 to −4 were calculated, in a supercell of 75 atoms whose images lie 10.2 Å apart. There, at one mean-value k-point, away from Γ, VASP relaxed 20 defect structures with PBEsol, and then, with r²SCAN, the best at each charge that the defect held. A relaxation stops, often at its first step in the second functional, once it is predicted to gain under 4 meV more in the first or 8 meV in the second, and that gain is counted. One that runs out of steps may have up to 50 meV left. The size correction (after Kumagai and Oba) uses a static permittivity of 17 to 26 by axis. Of three sites it is on the one that is lowest at a charge of +2, by 0.29 and 0.63 eV in PBEsol. Its other charges were started only there, and on another site its levels may differ. Of the five sites that O has, only three were calculated.", "VASP then ran DD-RSH-CAM on seven of the defect's structures and on the perfect cell, with the atoms held. Those are the states that were stable in r²SCAN or might become so, and the hybrid hasn't tested any other charge. The valence-band top is the perfect cell's highest level, moved by r²SCAN's step from its k-point to the true top, and the gap of 6.9 eV is DD-RSH-CAM's by our DFT code. DD-RSH-CAM's share of exact exchange falls from 100% at short range to 25% at long range, which is the inverse of the crystal's electronic permittivity, and is half way between at 0.3 Å.", "The study in r²SCAN has these doubts. A charge more negative than −2 would be unusual for this defect, and isn't counted. Whether a charge more negative than −2 is stable isn't known, since that turns on an energy that this method can't give. The hybrid ran only on its structures, so a level beside a charge of −3 isn't settled here either.", "As the Fermi level rises through the gap, the defect's charge seems to go from +2 to +1, then 0, then −1, then −2, then −3, then −4. (+2/+1) lies 4.65 eV above the valence-band top and 2.28 eV below the conduction-band bottom. (+1/0) lies 5.13 eV above the valence-band top and 1.79 eV below the conduction-band bottom. (0/−1) lies 6.10 eV above the valence-band top and 0.82 eV below the conduction-band bottom. (−1/−2) lies 6.40 eV above the valence-band top and 0.52 eV below the conduction-band bottom. (−2/−3) isn't settled, and came out 6.51 eV above the valence-band top and 0.42 eV below the conduction-band bottom. (−3/−4) isn't settled, and came out 6.84 eV above the valence-band top and 0.09 eV below the conduction-band bottom.", "Counting from the valence-band top, the study from r²SCAN's energies, in HSE06's gap of 5.6 eV, has (+2/+1) at 3.69 eV; (+1/0) at 4.37 eV; (0/−1) at 5.12 eV; (−1/−2) at 5.41 eV; (−2/−3) at 5.49 eV. That puts (+2/+1) 1.91 eV, (+1/0) 1.24 eV, (0/−1) 0.48 eV, (−1/−2) 0.19 eV and (−2/−3) 0.12 eV below HSE06's conduction-band bottom. Not all of that study's levels are settled.", "At a charge of +2, its 4 nearest Y (at first 2.20 to 2.41 Å away) move about 0.15 Å outwards, and its nearest O (at first 2.68 Å away) moves about 0.35 Å inwards. At a charge of +1, with one unpaired electron and 68% of the atoms' spin on three Y, its 4 nearest Y (at first 2.20 to 2.41 Å away) move about 0.05 Å outwards, and its nearest O (at first 2.68 Å away) moves about 0.2 Å inwards. At a charge of 0, its 4 nearest Y (at first 2.20 to 2.41 Å away) move by under 0.05 Å on average, and its nearest O (at first 2.68 Å away) moves about 0.05 Å inwards. At a charge of −1, with one unpaired electron and 53% of the atoms' spin on three Y, its 4 nearest Y (at first 2.20 to 2.41 Å away) move by under 0.05 Å on average, and its nearest O (at first 2.68 Å away) moves by under 0.05 Å on average. At a charge of −2, its 4 nearest Y (at first 2.20 to 2.41 Å away) move about 0.05 Å inwards, and its nearest O (at first 2.68 Å away) moves about 0.05 Å outwards.", "That near the conduction-band bottom, and at so high a charge, (−3/−4) may not lie in the gap at all, given the error of the correction for the cell's size. At a charge of −3 or −4 the defect has more electrons than its kind usually holds. The extra electrons may be trapped on the host's atoms beside it, and no run shows whether they would be lower if trapped far away.", "The remaining notes are on the crystal's structure and ground state.", "The crystal lies 34 meV per atom above another structure of this formula, a measured one (COD 1513300) in space group Ia-3."]}, "run_times": {"this_property": ["Our DFT code, r²SCAN DFPT permittivity and Born charges with their ground state (15 atoms, 60 k-points, further k-points of its own for the field's response): 17 s on 4 vCPUs (AMD EPYC).", "Our DFT code, RPA@r²SCAN dielectric matrix at one q-point with its ground state (15 atoms, 3 k-points, 860 empty bands, 150 eV screening cutoff): 9 s on 16 vCPUs (AMD EPYC).", "Our DFT code, DD-RSH-CAM single point (15 atoms, 36 k-points): 32 s on 16 vCPUs (AMD EPYC).", "Our DFT code, DD-RSH-CAM's screened stand-in single point with band energies (15 atoms, 36 k-points, bands at 3 k-points): 73 s on 16 vCPUs (AMD EPYC).", "Our DFT code, r²SCAN single point (15 atoms, 60 k-points): 8 s on 4 vCPUs (AMD EPYC).", "Our DFT code, HSE06 single point with band energies (15 atoms, 36 k-points, bands at 3 k-points): 51 s on 16 vCPUs (AMD EPYC).", "Our DFT code, r²SCAN single point with band energies (15 atoms, 108 k-points, bands at 4 k-points): 9 s on 4 vCPUs (AMD EPYC).", "Our DFT code, r²SCAN DFPT Γ-point phonons, permittivity and Born charges with their ground state (15 atoms, 60 k-points, further k-points of its own for the field's response): 31 s on 16 vCPUs (Intel Xeon).", "pydefect, finite-size charge corrections, 30 runs: 2 to 3 s each on 4 vCPUs, summing to 64 s.", "Its runs, timed or not, include those on the perfect crystal, and the semilocal search for the defect's structures."]}}